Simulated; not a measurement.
{"formula": "La2ONAt", "space_group": "C2/m", "property": "relaxed structure and formation energy", "method": {"name": "r²SCAN+rVV10", "program": "our DFT code", "known_error": "On compounds with a large volume per atom in our tests, it missed measured formation enthalpies by 0.06 eV per atom and volumes by 1.7% on average."}, "notes": ["A learned potential took the relaxation's first steps, and DFT finished it. No distortion of lower symmetry was looked for, except any that an order of spins or orbitals brings, so the crystal may be unstable against one.", "The values with spin–orbit coupling rest on a further run, with no atom moved. All the others leave it out. In our tests on six compounds, our DFT code and VASP differed by 0.01 eV per atom on average in the coupling's effect on the formation energy.", "The hull is built from a list of measured and predicted phases of these elements, in the same method. Most of those were relaxed by a learned potential and then loosely by DFT, which in a few left the potential's cell as it was.", "A label such as La1 counts that element's sites, in the structure's order.", "Our list of phases has no other structure of this formula, so none was compared.", "Nearly all the compounds of At from which the hull is built are copies of like elements' compounds, so a missing competing phase is likelier than usual.", "Spin–orbit coupling, left out unless a result names it, is strong in At. In our r²SCAN tests it raised four astatides' formation energies by 0.2 eV per At atom, lowered KAtF₄'s by as much, and narrowed the astatides' gaps by up to 0.9 eV.", "Astatine has no stable isotope, so this crystal is radioactive.", "The gap in r²SCAN+rVV10 is typically 20 to 30% too narrow, by our tests."], "values": {"formation_energy_eV_per_atom": -2.435, "energy_above_hull_meV_per_atom": 0, "band_gap_eV": 2.51, "gap_is_direct": false, "least_direct_gap_eV": 2.64, "density_g_per_cm3": 6.95, "volume_Å3_per_atom": 24.73, "magnetic_order": "none", "formation_energy_with_spin_orbit_eV_per_atom": -2.392, "band_gap_with_spin_orbit_eV": 2.51, "least_direct_gap_with_spin_orbit_eV": 2.64, "dimensions_of_bonding": 3, "is_polar": false, "nearest_neighbours_Å": {"La–O": 2.31, "La–N": 2.36, "La–At": 3.66}, "neighbours": {"La1": "1 O at 2.31 Å, 2 N at 2.36 Å, 2 La at 3.66 Å and 5 At (1 at 3.73, 2 at 3.75 and 2 at 3.79 Å) [LaON₂At₅ square antiprism]", "La2": "3 O (2 at 2.37 and 1 at 2.53 Å), 2 N at 2.45 Å, 2 At at 3.66 Å and 3 La (2 at 3.66 and 1 at 3.69 Å)", "O": "4 La (1 at 2.31, 2 at 2.37 and 1 at 2.53 Å)", "N": "4 La (2 at 2.36 and 2 at 2.45 Å)", "At": "7 La at 3.66 to 3.79 Å"}, "lowest_mixture_of_other_formulas": [{"formula": "LaOAt", "space_group": "P4/nmm", "share_of_atoms": 0.6, "formation_energy_eV_per_atom": -2.97, "structure_is_by_analogy": true}, {"formula": "LaN", "space_group": "I4mm", "share_of_atoms": 0.4, "formation_energy_eV_per_atom": -1.593, "structure_is_from": "our own calculations"}], "energy_above_that_mixture_meV_per_atom": -16}, "structure": {"cell": {"a": 13.372, "b": 4.116, "c": 10.217, "beta": 118.44}, "sites": [["La", "4i", 0.0214, 0, 0.2781], ["La", "4i", 0.3482, 0, 0.9507], ["O", "4i", 0.1531, 0, 0.9344], ["N", "4i", 0.4659, 0, 0.8258], ["At", "4i", 0.3282, 0, 0.3752]], "relaxed_in": "r²SCAN+rVV10", "before_relaxation": {"source": "a guess, made by putting other elements into another crystal's structure, with its cell estimated from like compounds, by learned potentials and a fit to DFT's volumes", "space_group": "C2/m", "cell": {"a": 13.412, "b": 4.124, "c": 10.365, "beta": 117.74}, "sites": [["La", "4i", 0.0171, 0, 0.2721], ["La", "4i", 0.348, 0, 0.9488], ["O", "4i", 0.1542, 0, 0.9384], ["N", "4i", 0.4693, 0, 0.8301], ["At", "4i", 0.327, 0, 0.378]]}}, "notes_on_the_results": {"notes": ["Through its 1 O and 2 N, La1 shares edges with 2 La, and corners with 5 La (La–N/O–La 116 to 128°). Through its 3 O and 2 N, La2 shares edges with 5 La, and corners with 5 La (La–N/O–La 116 to 128°). That count leaves out At.", "The formation energy is relative to double hcp La, O₂ molecules, N₂ molecules and solid At₂ (a calculated form, as the solid has never been made).", "The LaN in the mixture lies 10 meV per atom below a measured form, which is in space group Fm-3m (COD 1537959).", "The relaxed crystal is itself among the listed phases, one built by analogy with a form of La₂ONI.", "No moments survive from a start with parallel spins.", "The band gap is indirect, from a point near k = (0, 0.52, 0) to Γ. The least direct gap lies at a point near k = (0, 0.5, 0). Here k is in the reciprocal axes of the conventional cell."]}, "run_times": {"relaxation_and_ground_state": ["The learned potential PET-MAD, first guess at the structure, which DFT may not use (10 atoms): 11 s on 4 vCPUs (Intel Xeon).", "Our DFT code, r²SCAN+rVV10 single point, 3 runs (10 atoms): from 24 s (30 k-points) to 75 s (36 k-points, spin-polarised) on 4 vCPUs (Intel Xeon), summing to 2.6 min.", "Our DFT code, r²SCAN+rVV10 relaxation (10 atoms, 36 k-points, 12 steps): 48 s on 16 vCPUs (Intel Xeon).", "Our DFT code, r²SCAN+rVV10 single point with band energies (10 atoms, 36 k-points, bands at 84 k-points): 23 s on 16 vCPUs (Intel Xeon).", "Our DFT code, r²SCAN+rVV10 single point with band energies (10 atoms, 36 k-points, bands at 25 k-points): 39 s on 4 vCPUs (Intel Xeon).", "Our DFT code, r²SCAN+rVV10+SOC single point with band energies (10 atoms, 30 k-points, bands at 12 k-points): 49 s on 16 vCPUs (Intel Xeon).", "Together these used 46 vCPU-minutes."]}}